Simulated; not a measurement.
{"series": "Ions by the loss of Cl from RuFₙCl2, in the gas", "what_changes": "the number of F ligands, n", "about": "These values are gathered from the members' own records, and the series may have further members that aren't given here. A pair of members is compared in the methods that have both. The methods disagree on it if two put it in opposite orders, each by more than any stated margin, and it's otherwise too close to tell if one is within that margin. Signs are counted likewise. A percentage is null where the mean size is within the margin. Agreement between methods doesn't show that they're right.", "quantities": [{"quantity": "the threshold at 0 K of dissociative attachment, with the electron on what is lost, in eV", "methods_and_checks": ["A threshold is the least energy that an electron has to bring for the parts at rest, with no barrier or resonance calculated, and a negative one means that the step gives out energy. Single points in PySCF, in a triple-zeta basis with diffuse functions (quadruple zeta for CCSD(T)), on ωB97X-D3(BJ) structures, with a shared spin–orbit shift and, unless the value is vertical, zero-point energy. A member may never have been made. Each ion has the lowest form that any start reached. Other isomers weren't searched for, and may lie lower. Thresholds of attachment aren't checked against measurements."], "members": [{"member": "e⁻ + RuCl2 → RuCl + Cl⁻", "ωB97M-V": 0.23, "PBE0-D3(BJ)": 0.48, "r²SCAN-D4": 0.65, "B2GP-PLYP-D3(BJ)": 0.41, "CCSD(T)": 0.53}, {"member": "e⁻ + RuFCl2 → RuFCl + Cl⁻", "note": "In B2GP-PLYP-D3(BJ), RuFCl2 slid away from the electronic state that it started in.", "ωB97M-V": -1.24, "PBE0-D3(BJ)": -1.06, "r²SCAN-D4": -0.77, "B2GP-PLYP-D3(BJ)": -1.19, "CCSD(T)": -1.2}, {"member": "e⁻ + RuF2Cl2 → RuF2Cl + Cl⁻", "note": "The methods disagree on the spin of RuF2Cl2: the quintet is lower in PBE0-D3(BJ), r²SCAN-D4 and B2GP-PLYP-D3(BJ), by up to 0.23 eV. The relaxed RuF2Cl2 is taken as the triplet in every method. The singlet of RuF2Cl2 lies too close to its triplet to be sure of its spin.", "ωB97M-V": -1.52, "PBE0-D3(BJ)": -1.34, "r²SCAN-D4": -1.07, "B2GP-PLYP-D3(BJ)": -1.32, "CCSD(T)": -1.42}], "agreement": {"margin": 0.05, "all methods": {"on_each_member's_sign": {"agree": 3, "disagree": 0}, "on_each_pair's_order": {"agree": 3, "disagree": 0}}, "PBE0-D3(BJ) against ωB97M-V": {"on_each_member's_sign": {"agree": 3, "disagree": 0}, "on_each_pair's_order": {"agree": 3, "disagree": 0}, "mean_difference": 0.203, "mean_absolute_difference_as_percent_of_the_mean_size": 20.4, "mean_absolute_difference_in_changes_between_members_as_percent_of_their_mean_size": 4.0}, "r²SCAN-D4 against ωB97M-V": {"on_each_member's_sign": {"agree": 3, "disagree": 0}, "on_each_pair's_order": {"agree": 3, "disagree": 0}, "mean_difference": 0.447, "mean_absolute_difference_as_percent_of_the_mean_size": 44.8, "mean_absolute_difference_in_changes_between_members_as_percent_of_their_mean_size": 2.9}, "B2GP-PLYP-D3(BJ) against ωB97M-V": {"on_each_member's_sign": {"agree": 3, "disagree": 0}, "on_each_pair's_order": {"agree": 3, "disagree": 0}, "mean_difference": 0.143, "mean_absolute_difference_as_percent_of_the_mean_size": 14.4, "mean_absolute_difference_in_changes_between_members_as_percent_of_their_mean_size": 8.6}, "CCSD(T) against ωB97M-V": {"on_each_member's_sign": {"agree": 3, "disagree": 0}, "on_each_pair's_order": {"agree": 3, "disagree": 0}, "mean_difference": 0.147, "mean_absolute_difference_as_percent_of_the_mean_size": 14.7, "mean_absolute_difference_in_changes_between_members_as_percent_of_their_mean_size": 14.9}}}, {"quantity": "the threshold at 0 K of dissociative ionisation, in eV", "methods_and_checks": ["A threshold is the least energy that an electron has to bring for the parts at rest, with no barrier or resonance calculated, and a negative one means that the step gives out energy. Single points in PySCF, in a triple-zeta basis with diffuse functions (quadruple zeta for CCSD(T)), on ωB97X-D3(BJ) structures, with a shared spin–orbit shift and, unless the value is vertical, zero-point energy. A member may never have been made. Each ion has the lowest form that any start reached. Other isomers weren't searched for, and may lie lower. The check that follows covers only the members that are marked as within it. On 16 measured thresholds of dissociative ionisation (of halomethanes, three hydrides and three carbonyls), ωB97M-V is off by a mean of 0.25 eV (2.1%), which passes the limit of 3% that was set beforehand, as do its trends."], "members": [{"member": "e⁻ + RuCl2 → RuCl⁺ + Cl + 2 e⁻", "ωB97M-V": 12.11, "PBE0-D3(BJ)": 12.15, "r²SCAN-D4": 12.27, "B2GP-PLYP-D3(BJ)": 12.09, "CCSD(T)": 12.17}, {"member": "e⁻ + RuFCl2 → RuFCl⁺ + Cl + 2 e⁻", "note": "In B2GP-PLYP-D3(BJ), RuFCl2 slid away from the electronic state that it started in.", "ωB97M-V": 12.44, "PBE0-D3(BJ)": 12.47, "r²SCAN-D4": 12.6, "B2GP-PLYP-D3(BJ)": 12.38, "CCSD(T)": 12.48}, {"member": "e⁻ + RuF2Cl2 → RuF2Cl⁺ + Cl + 2 e⁻", "note": "The methods disagree on the spin of RuF2Cl2: the quintet is lower in PBE0-D3(BJ), r²SCAN-D4 and B2GP-PLYP-D3(BJ), by up to 0.23 eV. The relaxed RuF2Cl2 is taken as the triplet in every method. The singlet of RuF2Cl2 lies too close to its triplet to be sure of its spin. Its own record has more doubts.", "ωB97M-V": 12.52, "PBE0-D3(BJ)": 12.38, "r²SCAN-D4": 12.38, "B2GP-PLYP-D3(BJ)": 12.34, "CCSD(T)": 12.38}], "agreement": {"margin": 0.05, "all methods": {"on_each_member's_sign": {"agree": 3, "disagree": 0}, "on_each_pair's_order": {"agree": 2, "disagree": 1}}, "PBE0-D3(BJ) against ωB97M-V": {"on_each_member's_sign": {"agree": 3, "disagree": 0}, "on_each_pair's_order": {"agree": 2, "disagree": 1}, "mean_difference": -0.0233, "mean_absolute_difference_as_percent_of_the_mean_size": 0.6, "mean_absolute_difference_in_changes_between_members_as_percent_of_their_mean_size": 43.9}, "r²SCAN-D4 against ωB97M-V": {"on_each_member's_sign": {"agree": 3, "disagree": 0}, "on_each_pair's_order": {"agree": 2, "disagree": 1}, "mean_difference": 0.06, "mean_absolute_difference_as_percent_of_the_mean_size": 1.2, "mean_absolute_difference_in_changes_between_members_as_percent_of_their_mean_size": 73.2}, "B2GP-PLYP-D3(BJ) against ωB97M-V": {"on_each_member's_sign": {"agree": 3, "disagree": 0}, "on_each_pair's_order": {"agree": 2, "disagree": 0, "too_close_to_tell": 1}, "mean_difference": -0.0867, "mean_absolute_difference_as_percent_of_the_mean_size": 0.7, "mean_absolute_difference_in_changes_between_members_as_percent_of_their_mean_size": 39.0}, "CCSD(T) against ωB97M-V": {"on_each_member's_sign": {"agree": 3, "disagree": 0}, "on_each_pair's_order": {"agree": 2, "disagree": 1}, "mean_difference": -0.0133, "mean_absolute_difference_as_percent_of_the_mean_size": 0.6, "mean_absolute_difference_in_changes_between_members_as_percent_of_their_mean_size": 48.8}}}, {"quantity": "the threshold at 0 K of dissociative attachment, with the electron on what remains, in eV", "methods_and_checks": ["A threshold is the least energy that an electron has to bring for the parts at rest, with no barrier or resonance calculated, and a negative one means that the step gives out energy. Single points in PySCF, in a triple-zeta basis with diffuse functions (quadruple zeta for CCSD(T)), on ωB97X-D3(BJ) structures, with a shared spin–orbit shift and, unless the value is vertical, zero-point energy. A member may never have been made. Each ion has the lowest form that any start reached. Other isomers weren't searched for, and may lie lower. Thresholds of attachment aren't checked against measurements."], "members": [{"member": "e⁻ + RuCl2 → RuCl⁻ + Cl", "ωB97M-V": 2.57, "PBE0-D3(BJ)": 2.67, "r²SCAN-D4": 2.71, "B2GP-PLYP-D3(BJ)": 2.52, "CCSD(T)": 2.48}, {"member": "e⁻ + RuFCl2 → RuFCl⁻ + Cl", "note": "In B2GP-PLYP-D3(BJ), RuFCl2 slid away from the electronic state that it started in.", "ωB97M-V": -0.02, "PBE0-D3(BJ)": 0.32, "r²SCAN-D4": 0.64, "B2GP-PLYP-D3(BJ)": -0.01, "CCSD(T)": 0.0}, {"member": "e⁻ + RuF2Cl2 → RuF2Cl⁻ + Cl", "note": "The methods disagree on the spin of RuF2Cl2: the quintet is lower in PBE0-D3(BJ), r²SCAN-D4 and B2GP-PLYP-D3(BJ), by up to 0.23 eV. The relaxed RuF2Cl2 is taken as the triplet in every method. CCSD(T) is unsure, since its triples move it by 0.71 eV for this value. Its own record has more doubts.", "ωB97M-V": -1.12, "PBE0-D3(BJ)": -0.77, "r²SCAN-D4": -0.33, "B2GP-PLYP-D3(BJ)": -0.96, "CCSD(T)": -1.15}], "agreement": {"margin": 0.05, "all methods": {"on_each_member's_sign": {"agree": 2, "disagree": 0, "too_close_to_tell": 1}, "on_each_pair's_order": {"agree": 3, "disagree": 0}}, "PBE0-D3(BJ) against ωB97M-V": {"on_each_member's_sign": {"agree": 2, "disagree": 0, "too_close_to_tell": 1}, "on_each_pair's_order": {"agree": 3, "disagree": 0}, "mean_difference": 0.263, "mean_absolute_difference_as_percent_of_the_mean_size": 21.3, "mean_absolute_difference_in_changes_between_members_as_percent_of_their_mean_size": 6.8}, "r²SCAN-D4 against ωB97M-V": {"on_each_member's_sign": {"agree": 2, "disagree": 0, "too_close_to_tell": 1}, "on_each_pair's_order": {"agree": 3, "disagree": 0}, "mean_difference": 0.53, "mean_absolute_difference_as_percent_of_the_mean_size": 42.9, "mean_absolute_difference_in_changes_between_members_as_percent_of_their_mean_size": 17.6}, "B2GP-PLYP-D3(BJ) against ωB97M-V": {"on_each_member's_sign": {"agree": 2, "disagree": 0, "too_close_to_tell": 1}, "on_each_pair's_order": {"agree": 3, "disagree": 0}, "mean_difference": 0.04, "mean_absolute_difference_as_percent_of_the_mean_size": 5.9, "mean_absolute_difference_in_changes_between_members_as_percent_of_their_mean_size": 5.7}, "CCSD(T) against ωB97M-V": {"on_each_member's_sign": {"agree": 2, "disagree": 0, "too_close_to_tell": 1}, "on_each_pair's_order": {"agree": 3, "disagree": 0}, "mean_difference": -0.0333, "mean_absolute_difference_as_percent_of_the_mean_size": 3.8, "mean_absolute_difference_in_changes_between_members_as_percent_of_their_mean_size": 3.0}}}]}